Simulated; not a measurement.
{"formula": "Au3InTiTe4", "space_group": "P-43m", "property": "large polarons", "method": {"name": "r²SCAN+rVV10, by Fröhlich's model and Feynman's solution of it, from the band masses, the Born charges and the vibrations at Γ, with the response to a field in r²SCAN", "program": "dft", "known_error": "In our tests on six simple semiconductors and halides, the electrons' coupling lay within 20% of the value that follows from measurements in five (listed by Devreese, arXiv:cond-mat/0004497) and was half of it in CuCl (whose measured phonon we took from memory), and holes, edges of d or f bands and compounds of Pb, Bi or Po weren't tested."}, "notes": ["Spin–orbit coupling is left out. Where an edge is made of the levels of Au or In or Te, other than s levels, it can change that carrier's mass severalfold, and the other values change with the mass.", "Masses are in electron masses, at the polar phonons' energy from each band edge, and α is the Fröhlich coupling. The model leaves out short-range forces, which can trap a carrier whatever its α.", "Here k is in the reciprocal vectors of the cell that is given.", "The remaining notes are on the crystal's structure and ground state.", "Without spin–orbit coupling, a narrow gap in r²SCAN+rVV10 of a compound of Sb, Te, Hg or Tl can be too wide as well as too narrow."], "caution": "Some of these results are doubtful; see the notes after them.", "values": {"electron_frohlich_coupling": null, "electron_polaron_binding_meV": null, "electron_polaron_mass_m_e": null, "hole_frohlich_coupling": null, "hole_polaron_binding_meV": null, "hole_polaron_mass_m_e": null, "mean_longitudinal_polar_phonon_meV": null}, "structure": {"cell": {"a": 6.53}, "sites": [["Au", "3c", 0, 0.5, 0.5], ["In", "1a", 0, 0, 0], ["Ti", "1b", 0.5, 0.5, 0.5], ["Te", "4e", 0.2669, 0.2669, 0.2669]], "relaxed_in": "r²SCAN+rVV10", "starting_structure": "a calculated one from the Open Quantum Materials Database"}, "ground_state": {"method": "r²SCAN+rVV10", "program": "dft", "energy_above_hull_meV_per_atom": 205, "magnetic_order": "none"}, "notes_on_the_results": {"notes": ["A polar vibration is so soft that the coupling depends on small errors in the forces. The lowest polar one lies at 33 cm⁻¹, and its kinetic energy is 39% Au, 31% In and 27% Te. Adding (2.5 meV)² to the square of each vibration's energy changes the coupling by more than our limit of 8%.", "ε∞ is 12.73 and ε₀ is 15.4, and 1/ε∞ − 1/ε₀, as a mean over directions, is 0.0138. The longitudinal polar modes that screen most lie between 9 and 17 meV. Of all this, only ε∞ counts as a value.", "Electrons, at X: the conductivity mass is 1.7, and α uses ⟨√m⟩² = 1.9. Summed over the polar modes, α is 0.60, and with a mean phonon of 14 meV the length √(ħ/2mω) is 12.0 Å. The polaron is bound by 8.5 meV, and its mass is 1.9. With the band's anisotropy, the coupling is taken to add to the polaron's mass as α = 0.69 would in a round band. By direction and band, the masses run from about 0.89 to 3.0 or more, so one mass stands for them only roughly. None of these numbers for the electrons counts as a value, since they rest on that soft vibration, and since in r²SCAN+rVV10 another valley at Γ, or a flat stretch of the band, lies within 0.05 eV of their edge, and the model leaves that out.", "Holes, at R: the conductivity mass is 0.45, and α uses ⟨√m⟩² = 0.38, over 3 bands. Summed over the polar modes, α is 0.27, and with a mean phonon of 14 meV the length √(ħ/2mω) is 26.6 Å. The polaron is bound by 3.8 meV, and its mass is 0.47. By direction and band, the masses run from about 0.21 to 1.5 or more, so one mass stands for them only roughly. Another valley at a point near k = (0.5, 0.19, 0), 0.14 eV further from the gap, is left out. None of these numbers for the holes counts as a value, since they rest on that soft vibration.", "In this method a strain lowers the structure's energy, so it is mechanically unstable, and these values are for it undistorted.", "With so narrow a calculated gap, ε∞ and a light band's mass can be far off, and the polarons' values with them."]}, "run_times": {"this_property": ["r²SCAN+rVV10 finite-difference Γ-point phonons with their ground state (9 atoms, 5×5×5 k-mesh): 64 s on 16 vCPUs (Intel Xeon).", "r²SCAN DFPT permittivity and Born charges with their ground state (9 atoms, 5×5×5 k-mesh, further k-points of its own for the field's response): 16 s on 16 vCPUs (Intel Xeon).", "r²SCAN+rVV10 single point with band energies, 7 runs (9 atoms, 32 k-points): from 6 s (bands at 2 k-points) to 36 s (bands at 56 k-points) on 4 vCPUs (Intel Xeon), summing to 2.0 min.", "Together these used 29 vCPU-minutes."]}}